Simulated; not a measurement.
{"formula": "HfTi4Ir5", "space_group": "P4/mmm", "property": "plasma frequency and Fermi velocity", "method": {"name": "r²SCAN", "program": "The DFT code and BoltzTraP2 26.3.1", "known_error": "In our tests on 28 metals, its plasma frequencies missed the measured ones by 13% in the median and were mostly too high, most of all in the magnets Fe and FeSn, at 1.7 and 2.6 times the measured."}, "notes": ["BoltzTraP2 interpolated the bands from 867 irreducible k-points. The sums over the Fermi surface are at 300 K, without spin–orbit coupling. The plasma frequency is Drude's, unscreened. All electrons are taken to have one mean free path λ, which isn't calculated. Correlations that make electrons heavier are left out."], "values": {"plasma_frequency_eV": 4.65, "rms_fermi_velocity_1e5_m_per_s": 4.24, "resistivity_times_mean_free_path_1e-16_ohm_m2": 10.7, "lowest_plasma_frequency_eV": 4.57, "highest_plasma_frequency_eV": 4.8, "resistivity_times_mean_free_path_along_best_axis_1e-16_ohm_m2": 10.5, "resistivity_times_mean_free_path_along_worst_axis_1e-16_ohm_m2": 10.8}, "structure": {"cell": {"a": 2.963, "c": 17.451}, "sites": [["Hf", "1a", 0, 0, 0], ["Ti", "2g", 0, 0, 0.2055], ["Ti", "2g", 0, 0, 0.4014], ["Ir", "1d", 0.5, 0.5, 0.5], ["Ir", "2h", 0.5, 0.5, 0.1137], ["Ir", "2h", 0.5, 0.5, 0.3003]], "relaxed_in": "r²SCAN", "starting_structure": "a calculated one from the Alexandria database"}, "ground_state": {"method": "r²SCAN", "program": "dft", "energy_above_hull_meV_per_atom": 43, "magnetic_order": "none"}, "notes_on_the_results": {"notes": ["The plasma frequency is 4.57 eV in the ab plane and 4.80 along c, with a root mean square of 4.65. On their own k-mesh, these sums have 0.70 states per eV and atom at the Fermi level.", "The resistivity times λ is 10.8 × 10⁻¹⁶ Ω m² in the ab plane and 10.5 along c, with a harmonic mean of 10.7."]}, "run_times": {"this_property": ["r²SCAN single point with band energies (10 atoms, 507 k-points, bands at 63 k-points): 22 s on 4 vCPUs (AMD EPYC).", "r²SCAN single point with band energies, 6 runs (10 atoms, 507 k-points): from 12 s (bands at 156 k-points) to 27 s (bands at 867 k-points) on 16 vCPUs (AMD EPYC), summing to 1.9 min.", "BoltzTraP2, band interpolation and Boltzmann transport, 4 runs (10 atoms): from 5 s (12 bands, 63 irreducible k-points) to 13 s (15 bands, 867 irreducible k-points) on 4 vCPUs (AMD EPYC), summing to 33 s.", "Together these used 35 vCPU-minutes."]}}